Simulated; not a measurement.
{"formula": "CeGdAl2O6", "space_group": "Imm2", "property": "orbital make-up of the electronic states", "method": {"name": "r²SCAN+U (U = 1 eV on Ce), with Löwdin's projections of the states", "program": "dft", "known_error": "We haven't tested it with a U on an f shell, and without a U another choice of orbitals often changes a share by 10 to 60% of itself, and typically moves a centre by 0.1 eV, or by 0.3 for an early metal's d and 0.7 for a metal's p."}, "notes": ["The DFT code projects the states on free atoms' orbitals, made orthogonal by Löwdin's method, and our own script averages over energy, so counts and shares are approximate.", "A shell's centre is the mean energy of the middle 80% of its filled states, over all its element's atoms, and its marks are the means around their 10% and 90% points. Its count includes its share of the bonds, so a formally empty shell has one too.", "What a shell has below the lowest energy that is counted, as in the 2s bands of N, O and F, is left out, so its count can be short.", "r²SCAN puts Gd's filled 4f states about 3 eV too high, and its empty ones too low.", "Energies are from the valence-band top, and states are counted down to −12 eV. A shell may have gaps between its marks, so its centre is a mean and needn't be a level. Weight in a distant band can pull a mark far out, and the centre too.", "The U lowers the filled states of the shell that it acts on and raises the empty ones, so these figures depend on its size.", "The shares of the highest filled and the lowest empty state are means over any states that are degenerate with them. Those within 0.3 eV can differ, since a flatter band nearby can outweigh that state.", "The rest of the states lies in shells that aren't named, such as most elements' outer s, or in no orbital, as between the atoms. Most metals' empty p shells aren't projected on, so their neighbours' counts and shares take in part of that weight.", "The d shells of Ce and Gd are wide enough to take in part of the neighbours' states, so their weight in the filled states can be too high.", "These states are calculated without spin–orbit coupling, which would split Ce 4f and Gd 4f.", "The remaining notes are on the crystal's structure and ground state.", "In our tests on UO₂, CeO₂ and CeF₃, the gap in r²SCAN+U was about 1 to 3 eV too narrow (against the measured gaps in Chen and Kaltsoyannis, J. Phys. Chem. C 126, 11426, 2022; Lukens et al., Chemical Science, 2023; and Itoh et al., Journal of Luminescence, 2009).", "r²SCAN+U can choose the wrong magnetic order, or give one to a crystal that really has none."], "caution": "The crystal's structure or ground state is in some doubt; see the notes after the results.", "structure": {"cell": {"a": 5.298, "b": 7.481, "c": 5.322}, "sites": [["Ce", "2a", 0, 0, 0], ["Gd", "2b", 0, 0.5, 0.0111], ["Al", "4d", 0, 0.2499, 0.5016], ["O", "2a", 0, 0, 0.4431], ["O", "2b", 0, 0.5, 0.5738], ["O", "8e", 0.2448, 0.2849, 0.2455]], "relaxed_in": "r²SCAN+U (U = 1 eV on Ce)", "starting_structure": "a guess, made by putting other elements into another crystal's structure, and relaxing or resizing it with learned potentials"}, "values": {"filled_shells": {"Ce 5d": {"electrons_per_atom": 1.2, "centre_eV": -5.23, "lower_mark_eV": -7.3, "upper_mark_eV": -3.4}, "Ce 4f": {"electrons_per_atom": 1.2, "centre_eV": -0.4, "lower_mark_eV": -4.0, "upper_mark_eV": 0.0}, "Gd 5d": {"electrons_per_atom": 1.2, "centre_eV": -5.15, "lower_mark_eV": -7.4, "upper_mark_eV": -3.3}, "Gd 4f": {"electrons_per_atom": 7.1, "centre_eV": -5.34, "lower_mark_eV": -5.6, "upper_mark_eV": -4.9}, "Al 3p": {"electrons_per_atom": 0.6, "centre_eV": -6.47, "lower_mark_eV": -8.0, "upper_mark_eV": -4.5}, "O 2p": {"electrons_per_atom": 5.0, "centre_eV": -4.77, "lower_mark_eV": -7.4, "upper_mark_eV": -3.0}}, "shares_within_0.3_eV_of_the_valence_band_top_percent": {"Ce 4f": 97, "O 2p": 2}, "shares_within_0.3_eV_of_the_conduction_band_bottom_percent": {"Gd 4f": 79, "Ce 4f": 18, "O 2p": 1, "Gd 5d": 1, "Ce 5d": 1, "the rest": 1}, "shares_of_the_highest_filled_state_percent": {"Ce 4f": 97, "O 2p": 2}, "shares_of_the_lowest_empty_state_percent": {"Gd 4f": 91, "Ce 4f": 5, "Ce 5d": 3, "the rest": 1}, "other_spins_edge_below_the_valence_band_top_eV": 2.57, "other_spins_edge_above_the_conduction_band_bottom_eV": 0.16, "top_and_bottom_have_opposite_spins": false}, "ground_state": {"method": "r²SCAN+U", "program": "dft", "energy_above_hull_meV_per_atom": 11, "magnetic_order": "ferrimagnetic", "kind_of_order_is_decided_in_this_method": false}, "notes_on_the_results": {"notes": ["The remaining notes are on the crystal's structure and ground state.", "The magnetic order is undecided, since the lowest states are too close to rank with confidence.", "The electrons with a U may settle in several states, and this is the lowest that a search found in this cell."]}, "run_times": {"this_property": ["r²SCAN+U single point with density of states (10 atoms, 7×7×7 k-mesh, 15×15×15 k-mesh for the density of states, spin-polarised): 3.8 min on 16 vCPUs (Intel Xeon)."]}}